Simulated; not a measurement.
{"formula": "Zr3RuAl3Si2", "space_group": "P-62m", "property": "optical response and colour of a metal", "method": {"name": "r²SCAN", "program": "dft", "known_error": "In our tests on 21 metals, its reflectance near 633 nm missed the measured one by 4 percentage points in the median, but by 19 to 28 in copper, TiN and AuAl₂, and in an earlier test by 38 in VN."}, "notes": ["The spectrum is that of independent particles, without local fields or spin–orbit coupling. The free electrons' damping isn't calculated, but taken as 0.1 eV. The transitions between bands are smeared by 0.1 eV, and their lifetimes, which would smooth peaks and dips, are left out.", "A reflectance is a flat surface's at normal incidence, and the colour is that of its mirror reflection in daylight. They and ε are means over polarisations. The film is free-standing and has that mean ε, and the sunlight is AM1.5G. The sphere is far smaller than the wavelength, and a value for a range is a mean over photon energy. The dip is the lowest clear local minimum from 390 to 750 nm, and its place is only rough.", "These are the figures of the magnetic order that is given, and can change much with that order. The plasma energy and colour can be far off if the moments are false.", "The lowest plasmon is taken as the first energy at which ε₁ rises through zero with an ε₂ under 2, or under 5 if that zero is sharp. The strongest peak of energy loss can lie far higher. Over 8 eV ε₁ often grazes zero, so the plasmon can be many eV wide, and another zero could have counted. Its energy hasn't been tested against measurement."], "caution": "The crystal's structure or ground state is in some doubt; see the notes after the results.", "structure": {"cell": {"a": 6.603, "c": 4.032}, "sites": [["Zr", "3f", 0.4216, 0, 0], ["Ru", "1a", 0, 0, 0], ["Al", "3g", 0.7618, 0, 0.5], ["Si", "2d", "1/3", "2/3", 0.5]], "relaxed_in": "r²SCAN", "starting_structure": "a calculated one from the Alexandria database"}, "values": {"unscreened_plasma_energy_of_free_electrons_eV": 2.82, "least_unscreened_plasma_energy_over_polarisations_eV": 2.73, "polarisation_of_plasmon_and_onset": "none, as they are those of the mean ε", "lowest_plasmon_eV": 17.87, "interband_onset_eV": null, "reflectance_percent": {"450 nm": 53, "550 nm": 48, "633 nm": 51, "650 nm": 52}, "permittivity_at_633_nm": {"ε1": 6.0, "ε2": 21}, "dip_in_reflectance": {"wavelength_nm": 560, "reflectance_percent": 48}, "interband_ε2": {"0.5 eV": 51, "0.75 eV": 37, "1 eV": 34, "1.25 eV": 22, "1.5 eV": 20, "2 eV": 21, "3 eV": 21, "5 eV": 10}, "colour_CIELAB": {"L*": 75, "a*": 3, "b*": -3, "C*": 4}, "sunlight_absorbed_by_an_opaque_piece_percent": 47, "daylight_through_a_10_nm_film_percent": 22, "width_of_hyperbolic_range_eV": 0.0, "absorption_of_a_small_sphere_in_water_um2_per_um3": {"400 to 700 nm": 10, "700 to 1350 nm": 4.6}, "mean_interband_ε2_from_800_to_2500_nm": 31}, "ground_state": {"method": "r²SCAN", "program": "dft", "energy_above_hull_meV_per_atom": 66, "magnetic_order": "ferromagnetic", "kind_of_order_is_decided_in_this_method": false}, "notes_on_the_results": {"notes": ["The free electrons' plasma energy is 2.82 eV (2.7 across c and 3.0 along c). The mean ε₁ first rises through zero at 0.39 eV, but with an ε₂ of 67 that is too damped to count as a plasmon. The lowest zero that is sharp, or has little loss, is the plasmon at 17.87 eV.", "The mean ε₂ of the transitions between bands is already over 1 at 0.3 eV, the lowest energy that is looked at, so no onset is given. A clear window, in which it stays under 1 just above the plasmon, is looked for only where the plasmon lies under 5 eV.", "At 633 nm, depending on the polarisation, it reflects 50% across c and 55% along c, a contrast of 5 points.", "The absorption of a small sphere of it in water has no strong, clear peak between 0.5 and 5 eV, but rises to 49 μm² per μm³ by 5 eV. The sphere's plasmon needs ε₁ near −3.5 and a small ε₂.", "From 3.32 eV to 4.23 eV, ε₁ is negative for one polarisation and positive for another, and that is the widest of several such stretches. But to count as hyperbolic it has to be larger in size than ε₂ in both, and no such range is 0.05 eV wide. Within that stretch it comes nearest at 3.92 eV, where ε is −2.3 + 14i across c and 4.5 + 13i along c.", "The remaining notes are on the crystal's structure and ground state.", "The magnetic order is undecided, since the lowest states are too close to rank with confidence. DFT often gives a metal weak moments that the real one lacks, so this one's may not be real."]}, "run_times": {"this_property": ["r²SCAN single point with independent-particle optics (9 atoms, 768 k-points, 102 bands, k·p interpolation between the k-points, spin-polarised): 80 s on 4 vCPUs (AMD EPYC)."]}}